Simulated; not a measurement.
{"material": "amorphous SiO₂/largely crystalline HfO₂ with an oxide layer of Gd, at 3.6×10¹⁴ cations/cm²", "family": "thinner and thicker dipole layers between amorphous silica and largely crystalline hafnia", "design": {"dopant": "Gd", "codopant": null, "share": 50, "cations": 4}, "added_cations_1e14_per_cm2": {"Gd": 3.63}, "method": "Learned potentials made this structure. NEP89 quenched the two films, and PET-MAD relaxed them, and then, with every mass set to 25 u, melted the middle of the stack at 5000 K, held it at 3200 K for 4.5 ps, cooled it to 1400 K in 9 ps and then to 100 K, and relaxed it. r²SCAN in VASP at 420 eV (PAW, Γ point, dipole correction) then relaxed it for up to 12 steps, towards 0.12 eV/Å. Atoms tagged 0 stayed where the potentials put them, and those tagged 2 moved as one body. A threshold shift is the vacuum step of a blank, which is the same stack with a layer of HfO₂, less this stack's. The learned potential is poor for open 4f shells, so it melted Y in place of Gd, and only the DFT relaxation tells the two apart. There Gd is trivalent, with its 4f electrons held in the core, so their levels are left out of the gap. Our DFT code has no PAW file of Eu, Gd or Yb with 4f in the core, so VASP calculated these cells. The undoped ones are our DFT code's. The blank's layer has as many cations as this one. What HSE06 adds to the blank is taken from a blank with eight. No cell was tested for whether bonds still join the silica to the hafnia.", "check_against_measurements": "At this dose the method failed its check. With La, Al and Y, mean shifts from the blank were 0.165 V off, where predicting no shift gives 0.166, though the three came out in the measured order. From the stack with no layer, which wasn't the check's zero, they were 0.05 V off. The measured values were interpolated or scaled from other doses, and the other elements and quantities are unchecked at this one. Measured with Gd alone, in other stacks: about −0.35 V from a cap of unknown dose, though +0.11 V without the gate's silicon overlayer (Caraveo-Frescas et al., Applied Physics Letters, 2012).", "limits": "There is no silicon channel, gate metal or fixed charge, and the layer was put at the interface by hand. The potentials have no explicit long-range electrostatics. PET-MAD's energies favour large dipoles more than r²SCAN's do, so it probably exaggerates differences between layers. The slab's free faces can set its gap. The melt's height is fixed by an assumed volume for each oxide, which the added thickness mostly repeats.", "note": "This is one small glass. Its step scatters from glass to glass by 0.6 to 1.2 V, depending on the layer, so only the mean of many is a prediction. A state's shares are of its weight inside VASP's PAW spheres, and another division would give other shares.", "zero_of_the_shifts": "The blank only adds HfO₂ to HfO₂, which should shift nothing, yet its vacuum step lies 0.21 ± 0.05 V from that of the stack with no layer, for an unknown cause. So the zero of these shifts is unsure by about that much, and those from the blank were mostly more negative than the measured ones.", "threshold_shift_of_all_cells_V": {"mean": -0.266, "standard_error": 0.08, "cells": 127, "mean_from_the_stack_with_no_layer": -0.051}, "r2SCAN": {"vacuum_step_hafnia_less_silica_eV": -2.266, "slab_gap_eV": 3.864, "highest_filled_state_shares": {"O": 0.95, "Si": 0.0, "Hf": 0.01, "Gd": 0.04}, "lowest_empty_state_shares": {"O": 0.15, "Si": 0.0, "Hf": 0.85, "Gd": 0.0}, "threshold_shift_V": 0.803, "largest_force_left_eV_per_angstrom": 0.083, "dopants": {"Gd": {"effective_coordination_number": 4.93, "oxygen_bond_angstrom": 2.278, "share_of_its_oxygens_on_Si": 0.41, "share_of_its_oxygens_on_Hf": 0.71}}, "Si_O_Si_bridges": 42, "oxygens_on_one_Si": 12, "O_O_bonds": 0}, "structure_from_the_learned_potentials": {"cell_angstrom": [10.5, 10.5, 28.0], "elements": "O Si O Si O O Si Si O Si O Si O O O O Si O O O O Si Si O O O Si O O O O O Si O O O O Si O O O O Si O O Si Si Si O O O Si O O Si O O O O O O Si Si O O O O O Si Si Si Si O O O O O Hf O Hf O Hf O O O O Hf O O O Hf O O O Hf Hf O O O O O Hf O O O Hf O O O O O Hf Hf Hf Hf Hf Hf O O Hf O O O O Hf Hf O Hf O O Hf O Hf O O O O Hf Hf Hf O O O O Gd O O O O O Gd Gd Gd O", "tags": "1100011110000011101010000110011010101000100101000000110010011111111111001212111211112212122112111112212212221221121221222122121222221111221212111111111111", "positions_angstrom": [[2.095, 2.87, 15.107], [7.77, 2.597, 11.164], [5.775, 4.204, 5.713], [0.482, 7.724, 6.356], [7.397, 4.171, 7.723], [2.747, 3.825, 10.197], [5.539, 9.444, 11.06], [3.904, 0.279, 15.109], [6.46, 5.879, 13.496], [7.151, 4.893, 6.276], [1.87, 5.605, 8.592], [2.647, 4.184, 8.602], [4.549, 8.046, 6.614], [10.038, 4.964, 7.588], [6.89, 2.497, 9.804], [6.601, 5.442, 10.831], [6.332, 6.773, 9.996], [0.224, 9.252, 5.812], [7.722, 7.579, 9.722], [6.677, 8.81, 7.727], [4.49, 3.956, 15.139], [1.114, 0.074, 6.264], [10.056, 5.0, 5.956], [2.691, 8.866, 8.517], [0.391, 0.531, 7.633], [8.823, 5.426, 12.323], [2.345, 4.285, 11.714], [0.072, 7.45, 7.932], [1.223, 1.496, 5.483], [10.239, 5.784, 10.111], [9.71, 9.168, 11.454], [8.544, 4.627, 5.452], [2.71, 9.272, 10.096], [0.797, 4.043, 5.476], [4.329, 1.552, 14.181], [3.434, 2.932, 5.768], [6.689, 10.011, 10.059], [5.918, 7.465, 7.245], [4.088, 4.281, 7.866], [10.306, 6.548, 5.474], [3.767, 7.794, 13.417], [8.363, 1.619, 7.818], [0.286, 5.98, 8.612], [1.077, 7.715, 13.166], [2.669, 10.062, 6.318], [7.192, 5.112, 12.339], [9.507, 0.617, 8.44], [7.537, 9.067, 9.073], [5.611, 6.534, 8.538], [2.092, 7.518, 6.304], [8.942, 9.605, 8.545], [4.738, 3.371, 6.67], [7.994, 1.251, 11.99], [9.846, 0.991, 10.004], [7.131, 2.637, 8.207], [1.788, 3.089, 7.73], [9.073, 3.451, 10.705], [5.706, 2.26, 7.44], [6.842, 6.506, 6.308], [9.265, 3.126, 15.325], [4.114, 9.997, 10.54], [0.062, 0.022, 11.119], [2.53, 7.352, 12.503], [5.49, 7.796, 10.969], [3.155, 3.315, 12.734], [2.522, 7.964, 10.99], [5.974, 9.766, 12.584], [1.51, 10.29, 10.418], [3.505, 3.012, 14.278], [9.864, 4.731, 11.284], [1.808, 2.898, 6.092], [3.081, 8.616, 6.952], [3.94, 0.712, 16.712], [1.931, 9.056, 22.544], [0.072, 8.752, 15.64], [5.432, 9.054, 22.54], [3.572, 8.67, 17.017], [1.628, 9.47, 16.677], [8.986, 0.207, 18.928], [3.682, 2.656, 22.106], [9.131, 2.677, 18.265], [7.388, 1.409, 18.378], [7.222, 5.492, 16.704], [6.695, 8.057, 16.462], [3.684, 4.126, 20.715], [7.184, 4.125, 20.724], [5.406, 4.476, 16.9], [1.94, 6.613, 22.488], [1.944, 5.579, 18.886], [0.181, 4.129, 20.727], [7.181, 2.652, 22.11], [8.979, 7.845, 17.789], [7.266, 0.053, 16.903], [8.931, 6.612, 22.495], [3.491, 7.091, 18.382], [0.166, 1.376, 18.457], [4.105, 3.306, 17.85], [2.427, 10.202, 14.904], [3.772, 5.859, 16.883], [1.935, 3.805, 22.536], [7.186, 1.4, 20.524], [3.475, 1.584, 18.469], [3.69, 6.654, 20.53], [0.174, 1.403, 20.529], [1.706, 2.668, 18.334], [5.434, 5.243, 21.012], [0.179, 9.374, 20.73], [7.185, 6.652, 20.533], [8.298, 8.22, 14.228], [3.68, 9.374, 20.723], [8.93, 3.803, 22.544], [8.748, 4.119, 16.896], [0.033, 6.579, 18.399], [3.683, 7.905, 22.117], [5.424, 9.498, 17.241], [0.181, 7.908, 22.124], [8.932, 5.244, 21.02], [1.93, 0.113, 18.783], [5.433, 1.36, 22.476], [7.182, 7.904, 22.12], [3.681, 1.399, 20.524], [6.825, 2.971, 17.212], [7.184, 9.372, 20.726], [5.433, 6.61, 22.49], [10.043, 8.93, 13.398], [0.18, 2.656, 22.114], [1.498, 7.932, 18.056], [5.433, 10.488, 21.007], [0.184, 6.655, 20.538], [8.93, 9.056, 22.548], [1.93, 10.492, 21.013], [5.429, 3.802, 22.537], [7.126, 6.818, 18.299], [2.718, 5.768, 12.152], [0.061, 5.192, 16.927], [8.79, 5.482, 18.894], [1.93, 1.364, 22.481], [8.93, 10.492, 21.014], [8.537, 9.043, 16.062], [1.935, 5.245, 21.014], [5.441, 0.475, 18.823], [8.928, 1.361, 22.487], [0.445, 0.668, 16.626], [5.583, 5.451, 18.801], [6.938, 0.89, 13.729], [8.853, 0.148, 14.634], [0.32, 0.454, 12.71], [0.726, 4.132, 11.958], [5.429, 8.05, 18.68], [6.994, 3.471, 12.366], [0.14, 1.636, 14.612], [2.155, 4.302, 16.963], [5.819, 7.851, 13.941], [5.247, 9.851, 15.096]]}, "structure_after_r2SCAN": {"cell_angstrom": [10.5, 10.5, 28.0], "elements": "O Si O Si O O Si Si O Si O Si O O O O Si O O O O Si Si O O O Si O O O O O Si O O O O Si O O O O Si O O Si Si Si O O O Si O O Si O O O O O O Si Si O O O O O Si Si Si Si O O O O O Hf O Hf O Hf O O O O Hf O O O Hf O O O Hf Hf O O O O O Hf O O O Hf O O O O O Hf Hf Hf Hf Hf Hf O O Hf O O O O Hf Hf O Hf O O Hf O Hf O O O O Hf Hf Hf O O O O Gd O O O O O Gd Gd Gd O", "tags": "1100011110000011101010000110011010101000100101000000110010011111111111001212111211112212122112111112212212221221121221222122121222221111221212111111111111", "positions_angstrom": [[1.928, 2.888, 14.88], [7.734, 2.598, 11.137], [5.775, 4.204, 5.713], [0.482, 7.724, 6.356], [7.397, 4.171, 7.723], [2.676, 3.8, 10.167], [5.522, 9.511, 11.022], [3.726, 0.298, 14.888], [6.366, 5.834, 13.503], [7.151, 4.893, 6.276], [1.87, 5.605, 8.592], [2.647, 4.184, 8.602], [4.549, 8.046, 6.614], [10.038, 4.964, 7.588], [6.846, 2.478, 9.794], [6.541, 5.454, 10.838], [6.306, 6.79, 10.005], [0.224, 9.252, 5.812], [7.703, 7.586, 9.742], [6.677, 8.81, 7.727], [4.264, 4.039, 14.971], [1.114, 0.074, 6.264], [10.056, 5.0, 5.956], [2.691, 8.866, 8.517], [0.391, 0.531, 7.633], [8.745, 5.41, 12.326], [2.24, 4.293, 11.643], [0.072, 7.45, 7.932], [1.223, 1.496, 5.483], [10.226, 5.797, 10.115], [9.69, 9.136, 11.342], [8.544, 4.627, 5.452], [2.691, 9.299, 10.07], [0.797, 4.043, 5.476], [4.211, 1.591, 14.022], [3.434, 2.932, 5.768], [6.689, 10.039, 10.028], [5.918, 7.465, 7.245], [4.088, 4.281, 7.866], [10.306, 6.548, 5.474], [3.655, 7.775, 13.389], [8.363, 1.619, 7.818], [0.286, 5.98, 8.612], [0.966, 7.669, 13.118], [2.669, 10.062, 6.318], [7.114, 5.092, 12.34], [9.507, 0.617, 8.44], [7.537, 9.067, 9.073], [5.611, 6.534, 8.538], [2.092, 7.518, 6.304], [8.942, 9.605, 8.545], [4.738, 3.371, 6.67], [8.035, 1.288, 11.996], [9.823, 1.024, 9.99], [7.131, 2.637, 8.207], [1.788, 3.089, 7.73], [8.997, 3.492, 10.657], [5.706, 2.26, 7.44], [6.842, 6.506, 6.308], [8.935, 3.204, 15.006], [4.093, 10.027, 10.492], [0.038, -0.005, 11.039], [2.427, 7.35, 12.461], [5.499, 7.846, 11.0], [3.1, 3.307, 12.573], [2.472, 8.004, 10.976], [5.926, 9.89, 12.532], [1.493, 10.322, 10.352], [3.368, 3.024, 14.114], [9.792, 4.75, 11.268], [1.808, 2.898, 6.092], [3.081, 8.616, 6.952], [3.69, 0.799, 16.472], [1.736, 9.195, 22.228], [-0.066, 8.832, 15.494], [5.236, 9.193, 22.223], [3.4, 8.812, 16.84], [1.478, 9.617, 16.483], [8.794, 0.36, 18.619], [3.487, 2.796, 21.79], [8.938, 2.811, 17.922], [7.202, 1.554, 18.072], [7.031, 5.632, 16.446], [6.56, 8.196, 16.279], [3.489, 4.265, 20.399], [6.988, 4.264, 20.408], [5.236, 4.607, 16.671], [1.745, 6.752, 22.172], [1.756, 5.704, 18.588], [-0.014, 4.268, 20.411], [6.986, 2.791, 21.794], [8.804, 7.96, 17.596], [7.064, 0.214, 16.604], [8.736, 6.751, 22.179], [3.306, 7.221, 18.116], [-0.028, 1.543, 18.154], [3.942, 3.438, 17.618], [2.26, 10.216, 14.663], [3.645, 6.023, 16.618], [1.74, 3.944, 22.219], [6.99, 1.539, 20.208], [3.266, 1.734, 18.175], [3.495, 6.793, 20.213], [-0.021, 1.542, 20.213], [1.518, 2.801, 17.994], [5.239, 5.382, 20.696], [-0.016, 9.514, 20.414], [6.989, 6.792, 20.217], [8.227, 8.222, 14.115], [3.485, 9.513, 20.407], [8.734, 3.942, 22.227], [8.541, 4.255, 16.565], [-0.147, 6.68, 18.097], [3.488, 8.044, 21.8], [5.253, 9.611, 17.034], [-0.014, 8.047, 21.807], [8.736, 5.383, 20.703], [1.715, 0.255, 18.508], [5.238, 1.499, 22.16], [6.986, 8.044, 21.804], [3.485, 1.538, 20.208], [6.636, 3.108, 16.924], [6.988, 9.511, 20.409], [5.238, 6.749, 22.173], [9.96, 8.92, 13.298], [-0.015, 2.795, 21.798], [1.314, 8.043, 17.8], [5.237, 10.627, 20.69], [-0.012, 6.794, 20.222], [8.734, 9.194, 22.232], [1.735, 10.63, 20.696], [5.234, 3.941, 22.22], [6.955, 6.942, 18.035], [2.592, 5.772, 12.09], [-0.152, 5.294, 16.624], [8.612, 5.598, 18.606], [1.735, 1.503, 22.164], [8.735, 10.631, 20.697], [8.402, 9.152, 15.884], [1.739, 5.384, 20.697], [5.26, 0.611, 18.54], [8.732, 1.5, 22.17], [0.268, 0.793, 16.359], [5.412, 5.564, 18.537], [6.836, 1.08, 13.717], [8.745, 0.167, 14.476], [0.279, 0.402, 12.619], [0.633, 4.103, 11.955], [5.256, 8.159, 18.445], [6.914, 3.446, 12.342], [-0.06, 1.759, 14.329], [1.997, 4.46, 16.604], [5.748, 7.886, 13.807], [5.063, 9.886, 14.941]]}, "run_times": ["melt and quench of 2 cells with the learned potential PET-MAD, 64 runs (154 atoms): 1,945 to 4,539 s each on 4 vCPUs (AMD EPYC, Intel Xeon).", "r²SCAN relaxation in VASP, 128 runs (154 atoms): 628 to 22,147 s each on 16 vCPUs (AMD EPYC, Intel Xeon).", "HSE06 single point in VASP, 4 runs (154 atoms): 990 to 1,889 s each on 16 vCPUs (AMD EPYC)."]}